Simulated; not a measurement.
{"material": "amorphous Hf₅₂Y₃₇Ti₁₁ oxide", "family": "amorphous high-κ oxides", "design": {"base": "Hf", "second": "Ti", "second_percent": 11, "third": "Y", "third_percent": 37, "fourth": null, "fourth_percent": 0, "nitrogen": 0}, "nominal_atomic_percent": {"Hf": 18.47, "O": 64.48, "Ti": 3.91, "Y": 13.14}, "method": "One cell of this glass, which learned potentials quenched from the melt and DFT then relaxed. One cell's values scatter about the glass's. Springs kept the hot anions from pairing. So fast a quench leaves more disorder than a real glass has, and the composition may really crystallise or unmix. VASP then calculated the cells in r²SCAN+rVV10 at one k-point, without spin. A cell counts as relaxed if no force is over 0.15 eV/Å. A learned potential proposes how the ions follow a strain or a field, and directions in which it slides are pinned. That can leave one cell's modulus a fifth too high. The moduli are Voigt's averages, an upper bound. Neighbours are counted within 1.32 times the cation's usual distance to its three nearest anions, and their means are over the cations. The mean bond length averages each kind of bond's median. The formation energy is from the elements' crystals and molecules, whose runs had their own cutoff and k-meshes, with no correction. The electrons' responses are plain r²SCAN's. The spectrum is of independent electrons on a finer mesh, with the empty bands raised by HSE06's shift. Tauc's line is fitted where α is 30,000 to 200,000 per cm, and no gap is given where it ends well below the cells' lowest transitions. The index is at 633 nm, from ε∞ in a finite field, with that spectrum's dispersion.", "check_against_measurements": {"summary": "Against measurements on dense films and bulk glasses of oxides and oxynitrides, this method's mean error, and its root-mean-square error in a change, were: density 1% low and 5% (45 cases); Young's modulus 18% low and 21% (29 cases); index 1% high and 3% (34 cases); dielectric constant κ 3% low and 37% (76 cases); Tauc gap 13% low and 23% (31 cases, and 1 with no value). Over amorphous materials of all sorts, they were 1% high and 2% for 50 bond lengths, and 1% high and 13% for 53 coordination numbers. No formation energy or thermal conductivity was compared.", "properties": {"density": {"bar": "met", "least_change_taken_as_resolved": "12%"}, "Young's modulus": {"bar": "missed, with an error in a change of 21% (23% among films), against a bar of 11% and 64% for predicting no change", "least_change_taken_as_resolved": "26%"}, "refractive index": {"bar": "missed, with an error in a change of 4.1% among films, against a bar of 3.5% and 19% for predicting no change", "least_change_taken_as_resolved": "7%"}, "dielectric constant κ": {"bar": "missed, with an error in a change of 37% (45% among films), against a bar of 15% and 90% for predicting no change", "least_change_taken_as_resolved": "57%"}, "Tauc gap": {"bar": "missed, with an error in a change of 23%, against a bar of 9% and 39% for predicting no change", "least_change_taken_as_resolved": "26%"}, "mean bond length": {"bar": "missed, with an error in a change of 2.7% among films, against a bar of 2% and 22% for predicting no change", "least_change_taken_as_resolved": "4%"}, "mean coordination number": {"bar": "missed, with an error in a change of 13% (15% among films), against a bar of 10% and 69% for predicting no change", "least_change_taken_as_resolved": "17%"}}}, "atoms_in_the_cell": {"Hf": 18, "O": 62, "Ti": 4, "Y": 12}, "density_g_per_cm3": 7.514, "youngs_modulus_gpa": 146.55, "mean_coordination": 6.412, "mean_bond_length_angstrom": 2.164, "formation_energy_ev_per_atom": -3.772, "bulk_modulus_gpa": 125.391, "shear_modulus_gpa": 56.141, "failures": [], "structure_from_the_learned_potential": {"cubic_cell_side_angstrom": 10.665, "positions_angstrom": {"Hf": [[9.111, 1.691, 5.738], [7.667, 5.525, 0.941], [9.527, 10.628, 2.389], [2.41, 5.353, 8.478], [10.561, 4.305, 0.463], [4.577, 6.679, 0.082], [2.158, 9.182, 7.913], [5.798, 0.038, 2.586], [0.492, 9.87, 5.144], [10.48, 4.629, 5.765], [8.237, 2.963, 3.034], [6.91, 4.911, 5.966], [5.84, 6.507, 3.389], [2.101, 2.101, 10.289], [5.475, 0.931, 9.721], [1.421, 7.293, 0.119], [8.183, 9.914, 7.8], [1.953, 6.916, 5.525]], "O": [[3.816, 2.475, 5.625], [6.27, 6.776, 5.532], [8.788, 5.588, 6.309], [3.191, 3.497, 3.087], [7.598, 9.7, 2.374], [0.539, 8.488, 1.497], [2.813, 5.472, 0.071], [1.413, 0.475, 0.657], [3.218, 5.451, 6.453], [0.816, 8.429, 6.644], [1.894, 0.498, 8.828], [5.752, 3.725, 7.125], [9.221, 10.133, 6.032], [6.26, 7.068, 1.309], [7.477, 3.105, 5.064], [0.243, 6.274, 4.62], [7.816, 6.878, 3.446], [6.633, 9.173, 6.75], [3.169, 7.964, 0.92], [4.67, 0.73, 7.953], [8.694, 4.51, 10.011], [7.025, 5.677, 8.09], [9.725, 2.012, 1.945], [2.658, 7.414, 8.976], [8.503, 8.21, 8.744], [6.844, 4.488, 2.522], [7.754, 1.33, 7.188], [5.416, 10.292, 0.655], [5.609, 7.985, 9.613], [9.738, 9.017, 3.829], [7.236, 10.657, 9.433], [0.698, 8.812, 9.446], [3.836, 0.167, 3.108], [3.541, 8.172, 6.641], [4.49, 5.568, 8.769], [9.851, 0.387, 8.583], [0.478, 5.698, 9.702], [8.878, 7.053, 0.613], [1.591, 3.636, 5.297], [6.537, 2.656, 9.473], [4.369, 5.618, 2.015], [9.247, 4.623, 1.98], [6.523, 1.887, 2.264], [9.872, 3.312, 4.302], [5.997, 0.125, 4.687], [2.393, 3.335, 8.626], [0.831, 5.776, 7.167], [2.076, 8.63, 4.264], [4.066, 2.125, 0.132], [0.075, 2.625, 10.0], [5.889, 4.851, 0.055], [0.417, 1.229, 5.537], [5.351, 8.447, 3.619], [2.724, 5.857, 3.916], [9.35, 10.244, 0.417], [9.8, 3.143, 7.117], [0.9, 5.878, 1.692], [1.57, 3.398, 1.304], [8.567, 0.999, 3.908], [2.36, 10.472, 6.25], [5.254, 4.747, 4.537], [0.77, 0.19, 3.262]], "Ti": [[3.516, 4.202, 4.996], [0.159, 10.458, 10.009], [2.584, 5.104, 2.184], [5.955, 4.404, 8.849]], "Y": [[4.062, 9.654, 5.036], [5.063, 3.417, 1.724], [8.777, 2.329, 8.978], [7.378, 8.823, 0.173], [1.044, 2.37, 3.375], [2.328, 9.632, 2.127], [9.942, 7.069, 2.756], [2.085, 1.895, 6.892], [5.466, 7.461, 7.538], [5.775, 1.671, 6.257], [7.548, 8.902, 4.649], [9.29, 6.251, 8.451]]}}, "structure_relaxed_by_dft": {"cubic_cell_side_angstrom": 10.648, "positions_angstrom": {"Hf": [[9.099, 1.697, 5.728], [7.654, 5.521, 0.944], [9.522, 10.608, 2.383], [2.409, 5.341, 8.474], [10.533, 4.282, 0.471], [4.571, 6.672, 0.082], [2.148, 9.164, 7.902], [5.79, 0.032, 2.584], [0.491, 9.855, 5.139], [10.474, 4.622, 5.768], [8.221, 2.964, 3.027], [6.904, 4.904, 5.953], [5.819, 6.497, 3.378], [2.092, 2.09, 10.278], [5.452, 0.923, 9.709], [1.398, 7.285, 0.117], [8.159, 9.908, 7.78], [1.962, 6.91, 5.515]], "O": [[3.813, 2.467, 5.617], [6.254, 6.769, 5.512], [8.776, 5.584, 6.293], [3.18, 3.499, 3.095], [7.595, 9.684, 2.368], [0.526, 8.491, 1.499], [2.818, 5.464, 0.07], [1.413, 0.462, 0.66], [3.224, 5.448, 6.446], [0.806, 8.407, 6.633], [1.892, 0.491, 8.818], [5.741, 3.719, 7.113], [9.207, 10.125, 6.021], [6.253, 7.061, 1.308], [7.461, 3.092, 5.058], [0.249, 6.259, 4.613], [7.8, 6.858, 3.43], [6.597, 9.182, 6.726], [3.149, 7.947, 0.913], [4.649, 0.705, 7.936], [8.682, 4.489, 10.015], [7.022, 5.661, 8.072], [9.718, 2.025, 1.931], [2.645, 7.397, 8.96], [8.476, 8.193, 8.708], [6.822, 4.486, 2.521], [7.738, 1.33, 7.181], [5.4, 10.268, 0.652], [5.608, 7.973, 9.596], [9.723, 9.001, 3.825], [7.231, 0.011, 9.42], [0.684, 8.785, 9.428], [3.831, 0.192, 3.114], [3.532, 8.159, 6.63], [4.488, 5.57, 8.758], [9.844, 0.374, 8.549], [0.489, 5.665, 9.689], [8.884, 7.037, 0.582], [1.595, 3.629, 5.3], [6.513, 2.648, 9.464], [4.361, 5.618, 2.011], [9.23, 4.63, 1.996], [6.521, 1.886, 2.246], [9.85, 3.315, 4.305], [6.01, 0.137, 4.671], [2.392, 3.328, 8.619], [0.839, 5.765, 7.158], [2.083, 8.622, 4.258], [4.061, 2.118, 0.131], [0.076, 2.603, 9.983], [5.878, 4.847, 0.056], [0.422, 1.238, 5.516], [5.331, 8.448, 3.6], [2.73, 5.85, 3.908], [9.326, 10.249, 0.406], [9.783, 3.14, 7.118], [0.895, 5.862, 1.676], [1.581, 3.392, 1.286], [8.571, 1.002, 3.893], [2.342, 10.452, 6.242], [5.249, 4.732, 4.525], [0.773, 0.188, 3.259]], "Ti": [[3.512, 4.196, 4.991], [0.153, 10.435, 9.991], [2.576, 5.097, 2.168], [5.941, 4.396, 8.835]], "Y": [[4.064, 9.655, 5.042], [5.044, 3.409, 1.72], [8.753, 2.305, 8.986], [7.371, 8.815, 0.173], [1.05, 2.364, 3.39], [2.335, 9.615, 2.128], [9.927, 7.046, 2.765], [2.084, 1.893, 6.887], [5.464, 7.453, 7.522], [5.769, 1.666, 6.25], [7.538, 8.89, 4.639], [9.284, 6.24, 8.445]]}}, "run_times": ["melt and quench on the learned potential PET-MAD-S 1.6 (with VASP's single points, to correct its pressure), 6 runs (96 to 104 atoms): 5,627 to 7,060 s each on 4 vCPUs (AMD EPYC).", "r²SCAN+rVV10 relaxation in VASP, 6 runs (96 to 104 atoms): 358 to 845 s each on 16 vCPUs (AMD EPYC, Intel Xeon).", "r²SCAN response to a field in VASP, 4 runs (96 to 104 atoms): 950 to 2,027 s each on 16 vCPUs (AMD EPYC, Intel Xeon).", "r²SCAN+rVV10 force constants in VASP, 4 runs (96 to 104 atoms): 537 to 945 s each on 16 vCPUs (AMD EPYC).", "r²SCAN+rVV10 elastic constants in VASP, 6 runs (96 to 104 atoms): 894 to 3,186 s each on 16 vCPUs (AMD EPYC, Intel Xeon).", "HSE06 levels in VASP, 4 runs (96 to 104 atoms): 209 to 421 s each on 16 vCPUs (AMD EPYC).", "r²SCAN optical spectrum in VASP, 4 runs (96 to 104 atoms): 659 to 1,047 s each on 16 vCPUs (AMD EPYC, Intel Xeon)."]}